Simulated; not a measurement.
{"formula": "SrIrIn6", "space_group": "Pmma", "property": "orbital make-up of the electronic states", "method": {"name": "r²SCAN, with Löwdin's projections of the states", "program": "our DFT code", "known_error": "In our tests on 61 crystals, our DFT code and VASP agreed within 0.05 eV on a centre and 1 point on a share nine times in ten, but another choice of orbitals often changes a share by 10 to 60% of itself, and typically moves a centre by 0.1 eV, or by 0.3 for an early metal's d and 0.7 for a metal's p."}, "notes": ["Our DFT code projects the states on free atoms' orbitals, made orthogonal by Löwdin's method, and our own script averages over energy, so counts and shares are approximate.", "A shell's centre is the mean energy of the middle 80% of its filled states, over all its element's atoms, and its marks are the means around their 10% and 90% points. Its count includes its share of the bonds, so a formally empty shell has one too.", "Energies are from the Fermi level, and states are counted down to −12 eV, or −17 for In 5s and In 5p. A shell may have gaps between its marks, so its centre is a mean and needn't be a level. Weight in a distant band can pull a mark far out, and the centre too.", "Densities of states are of both spins, and are converged to about 5%, except beside narrow peaks and in dips. Those at the Fermi level are averaged over about 0.1 eV, so beside a steep edge they take in its tail.", "The rest of the states lies in shells that aren't named, such as most elements' outer s, or in no orbital, as between the atoms. Most metals' empty p shells aren't projected on, so their neighbours' counts and shares take in part of that weight.", "The empty d shell of Sr is projected on for the shares, and not for the counts.", "The d shell of Sr is wide enough to take in part of the neighbours' states, so its weight at the Fermi level can be too high.", "These states are calculated without spin–orbit coupling, which would split In 5p and Ir 5d."], "values": {"filled_shells": {"Ir 5d": {"electrons_per_atom": 8.1, "centre_eV": -3.04, "lower_mark_eV": -4.8, "upper_mark_eV": -1.5}, "In 5s": {"electrons_per_atom": 1.1, "centre_eV": -5.7, "lower_mark_eV": -8.9, "upper_mark_eV": -2.1}, "In 5p": {"electrons_per_atom": 2.1, "centre_eV": -3.37, "lower_mark_eV": -7.7, "upper_mark_eV": -0.8}}, "states_at_the_fermi_level_per_eV_per_atom": 0.26, "mean_states_per_eV_per_atom_in_ranges_from_the_fermi_level": {"−1.5 to 0 eV": 0.38, "−0.3 to 0 eV": 0.25, "0 to 0.3 eV": 0.3, "0 to 1.5 eV": 0.4}, "shares_at_the_fermi_level_percent": {"In 5p": 53, "In 5s": 19, "Ir 5d": 12, "Sr 4d": 11, "the rest": 4}, "states_at_the_fermi_level_per_eV_per_atom_of_its_element": {"Sr 4d": 0.23, "Ir 5d": 0.25, "In 5s": 0.065, "In 5p": 0.18}}, "structure": {"cell": {"a": 8.554, "b": 4.376, "c": 10.613}, "sites": [["Sr", "2e", 0.25, 0, 0.2937], ["Ir", "2e", 0.25, 0, 0.8579], ["In", "2a", 0, 0, 0], ["In", "2d", 0, 0.5, 0.5], ["In", "2e", 0.25, 0, 0.6021], ["In", "2f", 0.25, 0.5, 0.0428], ["In", "4j", 0.0612, 0.5, 0.7802]], "relaxed_in": "r²SCAN", "starting_structure": "a calculated one from the Open Quantum Materials Database"}, "ground_state": {"method": "r²SCAN", "program": "our DFT code", "energy_above_hull_meV_per_atom": 0, "magnetic_order": "none"}, "notes_on_the_results": {"notes": ["Within 1.5 eV of the Fermi level the density of states, per eV and atom and averaged over about 0.1 eV, is highest (0.60) at the lower end of that range. Within 1.5 eV of the Fermi level it is lowest (0.24) at −0.15 eV."]}, "run_times": {"this_property": ["Our DFT code, r²SCAN single point with density of states, 2 runs (16 atoms, 128 k-points, 840-point k-mesh for the density of states): 42 to 55 s each on 16 vCPUs (AMD EPYC).", "Of these, the runs added for the analysis of the shells (methods run: r²SCAN) used 15 vCPU-minutes.", "Of these, the runs added for the analysis of the Fermi level (methods run: r²SCAN) used 11 vCPU-minutes.", "A calculation may also rest on runs that weren't added for it."]}}